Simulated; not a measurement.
{"formula": "AuScSnSeS2", "space_group": "Cmcm", "property": "band gap", "method": {"name": "HSE06, without phonons or spin–orbit coupling, but for the values that name the coupling", "program": "dft", "known_error": "In our tests on 27 semiconductors to which it gave under 1 eV, HSE06 missed the measured gap by 0.2 eV on average."}, "notes": ["HSE06's band edges were sought on its k-mesh, at points where the ground state's bands lie at or near their edges, and where its own levels pointed to a narrower gap. So a place that symmetry doesn't fix is usually taken from those bands, and is only rough.", "The change that spin–orbit coupling makes to the gap is from HSE06 made self-consistent with it.", "In our tests on 16 gaps under 4 eV, HSE06 with the coupling was 0.2 eV narrower than measured on average, and it can be 1 eV narrower in an ionic crystal.", "Coordinates of k are in the reciprocal axes of the conventional cell."], "structure": {"cell": {"a": 3.881, "b": 14.082, "c": 10.241}, "sites": [["Au", "4c", 0, 0.3474, 0.25], ["Sc", "4a", 0, 0, 0], ["Sn", "4c", 0, 0.6922, 0.25], ["Se", "4c", 0, 0.0521, 0.25], ["S", "8f", 0, 0.3757, 0.0234]], "relaxed_in": "r²SCAN", "starting_structure": "a calculated one from the Open Quantum Materials Database"}, "values": {"band_gap_eV": 0.75, "gap_type": "indirect", "valence_top_at": "Γ", "conduction_bottom_at": "near k = (0.5, 0.5, 0.46)", "least_direct_gap_eV": 1.75, "least_direct_gap_at": "Γ", "band_gap_with_spin_orbit_eV": 0.68, "least_direct_gap_with_spin_orbit_eV": 1.67}, "ground_state": {"method": "r²SCAN", "program": "dft", "energy_above_hull_meV_per_atom": 82, "band_gap_eV": 0.44, "band_gap_with_spin_orbit_eV": 0.39, "magnetic_order": "none"}, "run_times": {"this_property": ["HSE06 single point with band energies, 2 runs (12 atoms): 14 s (20 k-points, bands at 1 k-point) and 35 s (81 k-points, bands at 7 k-points) on 16 vCPUs (AMD EPYC).", "HSE06+SOC single point with band energies (12 atoms, 20 k-points, bands at 1 k-point): 43 s on 32 vCPUs (AMD EPYC).", "Together these used 36 vCPU-minutes."]}}